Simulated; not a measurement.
{"formula": "SrCa2Pd", "space_group": "Cmcm", "property": "electric field gradients and quadrupole couplings", "method": {"name": "r²SCAN", "program": "our DFT code", "known_error": "In our tests on 74 crystals, 83 quadrupole couplings of various elements lay typically 10% from the measured ones, and within 25% four times in five, though small ones can be far off."}, "notes": ["The gradients are for atoms at rest. Vzz is the tensor's principal value of largest size. A coupling is the size of eQVzz/h, for the isotope's tabulated quadrupole moment Q (Stone, IAEA, INDC(NDS)-0833, 2021).", "The gradient at Pd is what is left of large parts that cancel. In our repeats of gradients over 0.3 × 10²¹ V/m² that passed our other checks, our DFT code's and VASP's sizes differed by over a quarter at 3 of 36 sites of Pd and 12 of 55 of Pt."], "caution": "Some of these results are doubtful; see the notes after them.", "structure": {"cell": {"a": 4.197, "b": 13.276, "c": 9.77}, "sites": [["Sr", "4c", 0, 0.076, 0.25], ["Ca", "8f", 0, 0.3475, 0.0691], ["Pd", "4c", 0, 0.752, 0.25]], "relaxed_in": "r²SCAN", "starting_structure": "a calculated one from the Alexandria database"}, "values": {"sites": {"Sr": {"Vzz_1e21_V_per_m2": 3.94, "asymmetry": 0.29, "isotope": "87Sr", "quadrupole_coupling_size_MHz": 29.1, "highest_NQR_line_MHz": 4.81}, "Ca": {"Vzz_1e21_V_per_m2": 1.07, "asymmetry": 0.25, "Vzz_axis": "at 82° to its shortest bond (to Pd)", "isotope": "43Ca", "quadrupole_coupling_size_MHz": 1.06, "highest_NQR_line_MHz": 0.225}, "Pd": {"Vzz_1e21_V_per_m2": 4.99, "asymmetry": 0.41, "isotope": "105Pd", "quadrupole_coupling_size_MHz": 79.6, "highest_NQR_line_MHz": 23.1}}}, "ground_state": {"method": "r²SCAN", "program": "our DFT code", "energy_above_hull_meV_per_atom": 21, "magnetic_order": "none"}, "notes_on_the_results": {"notes": ["At Sr and Pd, a coarser mesh of k-points may change the gradient by up to a quarter, or by 0.04 × 10²¹ V/m² where it is small."]}, "run_times": {"this_property": ["Our DFT code, r²SCAN single point with electric field gradients, 2 runs (8 atoms): 12 s (750 k-points) and 20 s (1,470 k-points) on 16 vCPUs (AMD EPYC)."]}}